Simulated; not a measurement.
{"formula": "AsP", "space_group": "P-3m1", "property": "plasma frequency and Fermi velocity", "method": {"name": "r²SCAN+rVV10", "program": "The DFT code and BoltzTraP2 26.3.1", "known_error": "In our tests on 28 metals, its plasma frequencies missed the measured ones by 13% in the median and were mostly too high, most of all in the magnets Fe and FeSn, at 1.7 and 2.6 times the measured."}, "notes": ["BoltzTraP2 interpolated the bands from 619 irreducible k-points. The sums over the Fermi surface are at 300 K, without spin–orbit coupling. The plasma frequency is Drude's, unscreened. All electrons are taken to have one mean free path λ, which isn't calculated. Correlations that make electrons heavier are left out."], "caution": "Some of these results are doubtful; see the notes after them.", "values": {"plasma_frequency_eV": 0.75, "rms_fermi_velocity_1e5_m_per_s": 2.94, "resistivity_times_mean_free_path_1e-16_ohm_m2": 273, "lowest_plasma_frequency_eV": 0.7, "highest_plasma_frequency_eV": 0.85, "resistivity_times_mean_free_path_along_best_axis_1e-16_ohm_m2": 214, "resistivity_times_mean_free_path_along_worst_axis_1e-16_ohm_m2": 317}, "structure": {"cell": {"a": 3.436, "c": 9.209}, "sites": [["As", "2d", "1/3", "2/3", 0.1839], ["P", "2d", "1/3", "2/3", 0.675]], "relaxed_in": "r²SCAN+rVV10", "starting_structure": "a calculated one from the Alexandria database"}, "ground_state": {"method": "r²SCAN+rVV10", "program": "dft", "energy_above_hull_meV_per_atom": 70, "magnetic_order": "none"}, "notes_on_the_results": {"notes": ["The plasma frequency is 0.70 eV in the ab plane and 0.85 along c, with a root mean square of 0.75. On their own k-mesh, these sums have 0.059 states per eV and atom at the Fermi level.", "The resistivity times λ is 317 × 10⁻¹⁶ Ω m² in the ab plane and 214 along c, with a harmonic mean of 273.", "In this method it has few carriers, whose number rests on a slight overlap of the bands, so these figures are only rough.", "The remaining notes are on the crystal's structure and ground state.", "The crystal's relaxation moved far from the starting structure.", "Another structure of this formula, one from the Materials Project in space group C2/m, lies 45 meV per atom below the crystal.", "The ground state's bands, in r²SCAN+rVV10, touch or overlap only slightly, and that functional can close a real gap."]}, "run_times": {"this_property": ["r²SCAN+rVV10 single point with band energies, 4 runs (4 atoms, 576 k-points): from 13 s (bands at 99 k-points) to 16 s (bands at 320 k-points) on 4 vCPUs (Intel Xeon), summing to 58 s.", "r²SCAN+rVV10 single point with band energies (4 atoms, 576 k-points, bands at 619 k-points): 6 s on 16 vCPUs (Intel Xeon).", "BoltzTraP2, band interpolation and Boltzmann transport, 3 runs (4 atoms, 2 bands): from 5 s (99 irreducible k-points) to 7 s (619 irreducible k-points) on 4 vCPUs (AMD EPYC), summing to 17 s.", "Together these used 6.6 vCPU-minutes."]}}